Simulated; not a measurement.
{"material": "amorphous Hf₆₄La₃₆ oxide", "nominal_atomic_percent": {"Hf": 22.7, "La": 12.77, "O": 64.54}, "how_its_cells_were_made": "The learned potential PET-MAD-S 1.6 cooled 6 melts of about 100 atoms (starting temperature 4300 to 4500 K) at 96 to 99 K/ps, with its pressure corrected to DFT's, to 45% of their starting temperature, and then to 300 K in a few ps. VASP, in r²SCAN+rVV10 without spin, then relaxed each glass's atoms and volume at 0 K. Springs kept the hot anions from pairing. So fast a quench leaves more disorder than a real glass has, and the composition may really crystallise or unmix.", "cells": 6, "density": {"method": "The volume that VASP's r²SCAN+rVV10 gave after the learned potential's quench.", "known_error": "It was 4% from the measured density (root mean square) in 45 oxide glasses and dense films.", "g_per_cm3": 8.17}, "thermal_conductivity": {"method": "Calculated by the harmonic theory of Allen and Feldman, in r²SCAN+rVV10 without spin, by our plane-wave PAW DFT code. That relaxed each cell's atoms again at its volume, to 0.003 eV/Å, and found its force constants by perturbation theory, at 500 eV and Γ. They were interpolated to 4×4×4 wavevectors, with the long-ranged forces of the Born charges. A mode's diffusivity sums its couplings to the others by the heat flux, and we gave that sum's delta function a Gaussian's standard deviation of 0.94 to 1.1 meV, which is four spacings of the lower half of the modes. The modes have Bose–Einstein statistics, and the structure is frozen at every temperature. Anharmonicity, the long free paths of sound waves, any electrons' heat and a film's interfaces are left out.", "known_error": "It usually reads low, and it failed its check on films. For about 55 bulk oxide glasses at room temperature, it gave a median 0.8 of the measured value, and 0.65 to 1.1 for eight in ten. About a quarter of those were measured as diffusivities, which we multiplied by our own heat capacities. For 19 oxide and nitride films the median was 0.8 too, but that range was 0.5 to 1.6, and it predicted the changes between one laboratory's films no better than assuming none. In–Zn and In–Ga–Zn oxides read 0.45 to 0.75, and no oxide of Hf or Zr could be checked. Other temperatures are nearly unchecked, and the cold values can be much lower still, as Si₃N₄'s was at 100 K.", "numerical_tests": "In tests on three to fourteen oxide cells each, other k-points, a higher cutoff or HSE06 moved the value at 300 K by under 2%. Twice the atoms moved Al₂O₃'s by 2%, and SiO₂'s by −1 ± 8%. VASP's force constants, with our own sum, agreed within 3% in two cells.", "cautions": ["Some of these results are doubtful; see the notes after them."], "at_300_k_w_per_m_k": 0.783, "its_standard_error_over_the_cells": 0.02, "by_cell_at_300_k_w_per_m_k": {"1": 0.799, "2": 0.753, "3": 0.751, "4": 0.859, "5": 0.785, "6": 0.753}, "thermal_diffusivity_at_300_k_mm2_per_s": 0.333, "by_temperature_w_per_m_k": {"100 K": 0.412, "150 K": 0.556, "200 K": 0.66, "250 K": 0.733, "300 K": 0.783, "400 K": 0.845, "500 K": 0.878, "600 K": 0.898}, "notes_on_the_results": {"cautions": ["In cell 5, some interpolated modes away from Γ are imaginary, and are left out."]}}, "minimum_thermal_conductivity": {"method": "Cahill and Pohl's formula, for comparison, with the speeds of sound from Voigt's averages of VASP's r²SCAN+rVV10 elastic constants. For those a learned potential proposed how the ions follow a strain.", "known_error": "For about 75 oxides and nitrides, the value at 300 K was a median 1.0 times the measured one, and 0.7 to 1.6 for eight in ten. Such cells' Young's moduli average about a fifth under the measured ones, so the speeds are probably a tenth low.", "longitudinal_and_transverse_speeds_km_per_s": [4.55, 2.34], "at_300_k_w_per_m_k": 0.81, "at_high_temperature_w_per_m_k": 0.89}, "thermodynamics": {"method": "Our harmonic sums over the same r²SCAN+rVV10 modes of our DFT code, at constant volume.", "known_error": "They weren't checked against measurements. They leave out anharmonicity, expansion, the glass transition and the configurational entropy.", "heat_capacity_j_per_g_k": {"100 K": 0.132, "150 K": 0.19, "200 K": 0.234, "250 K": 0.265, "300 K": 0.288, "400 K": 0.316, "500 K": 0.331, "600 K": 0.34}, "vibrational_entropy_at_300_k_j_per_k_and_mole_of_atoms": 22.5, "zero_point_energy_mev_per_atom": 61.0}, "vibrations": {"method": "Our sums over the same harmonic r²SCAN+rVV10 modes and Allen–Feldman diffusivities of our DFT code, with the cells pooled. A participation ratio is 1 where all atoms share a mode's energy equally.", "known_error": "They weren't checked against measurements. In four cells of various glasses, VASP's wavenumbers agreed within about 5 cm⁻¹ (root mean square). So small a cell describes the lowest band poorly, and overstates a localised mode's participation ratio.", "columns": ["per cent of the modes", "their mean diffusivity in mm²/s", "per cent of the conductivity at 300 K", "their mean participation ratio at Γ", "per cent of the infrared intensity at Γ, by the Born charges of every cell"], "by_wavenumber_per_cm": {"0 to 50": [2.4, 0.741, 6.8, 0.21, 0.3], "50 to 100": [10.0, 0.452, 16.9, 0.26, 1.2], "100 to 150": [11.7, 0.382, 16.5, 0.28, 2.4], "150 to 200": [10.1, 0.314, 11.3, 0.34, 5.0], "200 to 250": [8.5, 0.231, 6.8, 0.37, 8.3], "250 to 300": [7.4, 0.272, 6.6, 0.33, 15.8], "300 to 350": [7.4, 0.316, 7.2, 0.33, 19.0], "350 to 400": [7.2, 0.322, 6.8, 0.32, 13.3], "400 to 450": [6.9, 0.311, 5.8, 0.31, 8.4], "450 to 500": [6.5, 0.284, 4.7, 0.29, 8.0], "500 to 550": [5.9, 0.287, 3.8, 0.28, 6.7], "550 to 600": [5.1, 0.286, 3.1, 0.27, 5.3], "600 to 650": [3.2, 0.27, 1.6, 0.24, 2.0], "650 to 700": [2.7, 0.26, 1.2, 0.22, 1.7], "700 to 750": [2.7, 0.174, 0.7, 0.18, 1.4], "750 to 800": [2.0, 0.077, 0.2, 0.1, 1.0], "800 to 850": [0.3, 0.018, 0.0, 0.04, 0.2], "850 to 900": [0.1, 0.002, 0.0, 0.03, 0.0]}}, "dielectric_response": {"method": "Perturbation theory in r²SCAN+rVV10 by our DFT code, on a shifted 2×2×2 mesh, with the ions' part from the harmonic modes at Γ. One soft mode can dominate that part in a cell, so these are medians over every cell.", "known_error": "These weren't themselves checked against measurements. In 356 oxide cells both constants were a median 2% above those of a method in VASP, whose static constant erred by about 25% against measured oxides. That one was 1.6 to 1.8 times too high for five of nine films with much La or Zr, and only 0.4 to 0.6 of the four highest measured constants, those of Nb₂O₅, SrTa₂O₆, LaLuO₃ and a bismuth borate.", "electronic_dielectric_constant": 4.23, "static_dielectric_constant": 22.8, "mean_born_charges_e": {"Hf": 4.88, "La": 4.21, "O": -2.55}}, "run_times": ["r²SCAN+rVV10 relaxation, perturbation theory with a field and Allen–Feldman sums in our DFT code, 6 runs (96 to 104 atoms): 697 to 1,005 s each on 16 vCPUs (AMD EPYC)."]}